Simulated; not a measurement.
{"formula": "NiTa2O6", "space_group": "P4_2/mnm", "property": "sound speeds, the Debye temperature, and rough estimates of the thermal conductivity", "method": {"name": "Christoffel's equation for sound, starting from the crystal as relaxed in r²SCAN", "program": "dft", "run_in": "r²SCAN", "by_quantity": ["Debye temperature, longitudinal speed of sound, transverse speed of sound: r²SCAN, from the elastic constants"], "in_general": "The elastic constants, from strained cells in the ground state's own method, give the speeds and the Debye temperature. Cahill's model gives the conductivity of a glass, and Slack's formula a rough one for the crystal, with no scattering calculated and the anharmonicity guessed from Poisson's ratio. In our test on 51 measured crystals, with r²SCAN's elastic constants, Slack's was typically off by a factor of 2.6, either way. The ground state's own program gives the stresses. Our own scripts fit the elastic constants to them, and apply the published formulas."}, "values": {"longitudinal_sound_speed_of_a_polycrystal_in_km/s": 6.31, "shear_sound_speed_of_a_polycrystal_in_km/s": 3.35, "Debye_mean_of_the_sound_speeds_in_km/s": 3.66, "highest_sound_speed_in_any_direction_in_km/s": 7.03, "lowest_sound_speed_in_any_direction_in_km/s": 2.32, "acoustic_impedance_of_a_polycrystal_in_MRayl": 53.3, "Debye_temperature_from_the_elastic_constants_in_K": 487, "least_lattice_thermal_conductivity_at_300_K_by_Cahill's_model_in_W/(m_K)": 1.2, "lattice_thermal_conductivity_at_300_K_by_Slack's_formula_in_W/(m_K)": 6.9}, "structure": {"cell": {"a": 4.728, "c": 9.085}, "sites": [["Ni", "2a", 0, 0, 0], ["Ta", "4e", 0, 0, 0.3312], ["O", "4f", 0.3092, 0.3092, 0], ["O", "8j", 0.2973, 0.2973, 0.3263]], "relaxed_in": "r²SCAN", "starting_structure": "a measured one from the Crystallography Open Database"}, "notes_on_the_results": {"notes": ["Sound, from the elastic constants by the DFT code's r²SCAN: in a polycrystal 6.31 km/s lengthwise and 3.35 in shear, from a bulk modulus of 210 GPa, a shear modulus of 94.8 GPa and a density of 8.45 g/cm³. Its acoustic impedance is 53.3 MRayl.", "The three waves' speeds in km/s are 5.63, 4.81 and 3.27 along a; 6.87, 3.27 and 3.27 along c. Over all directions they range from 2.32 to 7.03.", "Debye temperature: 487 K, from a mean speed of 3.66 km/s, which is over the single crystal's directions and weights the slowest waves most.", "Cahill's model gives 1.20 W/(m K) at 300 K for the conductivity that its lattice would have as a glass, which is roughly the least that it could have.", "Slack's formula gives 6.9 W/(m K) at 300 K, for 18 atoms in the primitive cell and a Grüneisen parameter of 1.79, which is only guessed from Poisson's ratio, 0.30. No scattering of phonons was calculated."]}, "run_times": {"this_calculation": ["r²SCAN relaxation in a fixed cell for the elastic constants, 7 runs (36 atoms, 54 k-points, spin-polarised): from 62 s (3 steps) to 4.8 min (11 steps) on 16 vCPUs (AMD EPYC), summing to 21 min."]}}